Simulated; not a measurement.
{"formula": "PuPdIn", "space_group": "P6_3/mmc", "property": "orbital make-up of the electronic states", "method": {"name": "r²SCAN, with Löwdin's projections of the states", "program": "our DFT code", "known_error": "In our tests on 61 crystals, our DFT code and VASP agreed within 0.05 eV on a centre and 1 point on a share nine times in ten, but another choice of orbitals often changes a share by 10 to 60% of itself, and typically moves a centre by 0.1 eV, or by 0.3 for an early metal's d and 0.7 for a metal's p."}, "notes": ["Our DFT code projects the states on free atoms' orbitals, made orthogonal by Löwdin's method, and our own script averages over energy, so counts and shares are approximate.", "A shell's centre is the mean energy of the middle 80% of its filled states, over all its element's atoms, and its marks are the means around their 10% and 90% points. Its count includes its share of the bonds, so a formally empty shell has one too.", "Energies are from the Fermi level, and states are counted down to −12 eV, or −17 for Pu 6d, In 5s and In 5p. A shell may have gaps between its marks, so its centre is a mean and needn't be a level. Weight in a distant band can pull a mark far out, and the centre too.", "In reality the 5f states of Pu are much changed by spin–orbit coupling and by correlation, which are left out, so their figures are only a rough guide.", "Densities of states are of both spins, and are converged to about 5%, except beside narrow peaks and in dips. Those at the Fermi level are averaged over about 0.1 eV, so beside a steep edge they take in its tail.", "The rest of the states lies in shells that aren't named, such as most elements' outer s, or in no orbital, as between the atoms. Most metals' empty p shells aren't projected on, so their neighbours' counts and shares take in part of that weight.", "The d shell of Pu is wide enough to take in part of the neighbours' states, so its weight in the filled states and at the Fermi level can be too high.", "These states are calculated without spin–orbit coupling, which would split In 5p.", "The remaining notes are on the crystal's structure and ground state.", "A partly filled 5f shell has several states in r²SCAN, and a calculation can end in one that is up to 0.1 eV per atom above the lowest, with another gap and another ranking of the magnetic orders. In our tests, r²SCAN's volumes for metals with moments on plutonium ran from 6% too small to 10% too large.", "The ground state's moments on plutonium are the spins alone, without the orbital moments that spin–orbit coupling brings. The real moments on plutonium, and their order, may be quite different, and in many such metals they vanish.", "DFT can miss strong correlation in the 5f bands of plutonium, so the real states at the Fermi level may be quite different.", "r²SCAN can give a metal moments that are too large, or that the real one lacks, and can choose the wrong order."], "caution": "The crystal's structure or ground state is in some doubt; see the notes after the results.", "structure": {"cell": {"a": 4.994, "c": 5.86}, "sites": [["Pu", "2a", 0, 0, 0], ["Pd", "2c", "1/3", "2/3", 0.25], ["In", "2d", "1/3", "2/3", 0.75]], "relaxed_in": "r²SCAN", "starting_structure": "a calculated one from the Alexandria database"}, "values": {"filled_shells": {"Pu 6d": {"electrons_per_atom": 2.5, "centre_eV": -2.67, "lower_mark_eV": -6.2, "upper_mark_eV": -0.6}, "Pu 5f": {"electrons_per_atom": 5.4, "centre_eV": -1.13, "lower_mark_eV": -2.0, "upper_mark_eV": -0.4}, "Pd 4d": {"electrons_per_atom": 9.2, "centre_eV": -3.04, "lower_mark_eV": -3.9, "upper_mark_eV": -1.9}, "In 5s": {"electrons_per_atom": 1.0, "centre_eV": -5.82, "lower_mark_eV": -7.2, "upper_mark_eV": -1.9}, "In 5p": {"electrons_per_atom": 1.7, "centre_eV": -2.44, "lower_mark_eV": -4.6, "upper_mark_eV": -0.4}}, "states_at_the_fermi_level_per_eV_per_atom": 0.82, "mean_states_per_eV_per_atom_in_ranges_from_the_fermi_level": {"−1.5 to 0 eV": 1.41, "−0.3 to 0 eV": 0.77, "0 to 0.3 eV": 0.87, "0 to 1.5 eV": 0.78}, "shares_at_the_fermi_level_percent": {"Pu 5f": 49, "Pu 6d": 20, "In 5p": 17, "Pd 4d": 9, "In 5s": 1, "the rest": 4}, "states_at_the_fermi_level_per_eV_per_atom_of_its_element": {"Pu 6d": 0.48, "Pu 5f": 1.21, "Pd 4d": 0.23, "In 5s": 0.033, "In 5p": 0.43}}, "ground_state": {"method": "r²SCAN", "program": "our DFT code", "energy_above_hull_meV_per_atom": 38, "magnetic_order": "antiferromagnetic"}, "notes_on_the_results": {"notes": ["Within 1.5 eV of the Fermi level the density of states, per eV and atom and averaged over about 0.1 eV, is highest (2.43) at −1.20 eV. It stays above half of that from −1.78 to −0.48 eV, which reaches beyond those 1.5 eV. Within 1.5 eV of the Fermi level it is lowest (0.41) at +0.95 eV.", "The remaining notes are on the crystal's structure and ground state.", "The crystal lies 38 meV per atom above another structure of this formula, one built by analogy with a form of CePdIn, in space group P-62m.", "In its magnetic order, a distortion strains the crystal by up to 0.3%, which is averaged out in the structure that is given."]}, "run_times": {"this_property": ["Our DFT code, r²SCAN single point with density of states (12 atoms, 168 k-points, 1,144-point k-mesh for the density of states, spin-polarised): 73 s on 16 vCPUs (Intel Xeon)."]}}